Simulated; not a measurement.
{"formula": "V3Sn", "space_group": "Cmcm", "property": "a calculation that gave no result", "of": {"calculation": "magnetocrystalline anisotropy", "settings": {"functional": "r2SCAN", "self-consistent": false}}, "method": {"name": "magnetocrystalline anisotropy, for the crystal as relaxed in r²SCAN", "program": "dft"}, "notes": ["The remaining notes are on the crystal's structure and ground state.", "r²SCAN can give a metal moments that are too large, or that the real one lacks, and can choose the wrong order."], "caution": "The crystal's structure or ground state is in some doubt; see the notes after the results.", "structure": {"cell": {"a": 5.897, "b": 9.427, "c": 4.454}, "sites": [["V", "4c", 0, 0.128, 0.25], ["V", "8g", 0.2374, 0.9136, 0.25], ["Sn", "4c", 0, 0.6629, 0.25]], "relaxed_in": "r²SCAN", "starting_structure": "a calculated one from the Open Quantum Materials Database"}, "ground_state": {"method": "r²SCAN", "program": "dft", "energy_above_hull_meV_per_atom": 33, "magnetic_order": "antiferromagnetic", "kind_of_order_is_decided_in_this_method": false}, "notes_on_the_results": {"notes": ["The anisotropy is not settled, since the spins' response to spin–orbit coupling comes out unstable. An unstable response may be the method's fault, or the calculated collinear order may be no minimum.", "The remaining notes are on the crystal's structure and ground state.", "The crystal lies 33 meV per atom above another structure of this formula, a measured one (COD 1540204) in space group Pm-3n.", "The magnetic order is undecided, since the lowest states are too close to rank with confidence.", "Against the structure on which the magnetic orders were first compared, the lowest one's relaxation strains the crystal by up to 2.0% and shifts atoms by up to 0.07 Å."]}, "run_times": {"this_calculation": ["r²SCAN single point with force-theorem magnetic anisotropy, stopped by an error, 3 runs (8 atoms, 441 k-points, spin-polarised): 85 s to 4.2 min each on 16 vCPUs (Intel Xeon), summing to 7.4 min."]}}